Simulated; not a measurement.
{"material": "amorphous Tm₀.₈Y₀.₂O₁.₅ on GaN", "family": "amorphous insulators on GaN and silicon carbide", "design": {"channel": "GaN", "host": "Tm", "guest": "Y", "share": 0.2, "nitrogen": 0}, "what": "one cell of amorphous Tm₀.₈Y₀.₂O₁.₅", "formula": "Tm32Y8O60", "method": "Quenched from the melt with the learned potential PET-MAD, which also gave the vibrations, and relaxed with its cell in r²SCAN (our DFT code). The gap with vibrations is from one snapshot, so its difference from the gap at rest is noisy. A gap is at Γ. It passes over one filled level for every 20 anions, and up to as many empty ones that are spread over fewer than ten atoms. The optical permittivity is from r²SCAN in VASP.", "check_against_measurements": {"summary": "Barriers for holes were compared with 18 photoemission values from three groups, mostly of simple oxides on GaN. A change of insulator within one group's values was 0.63 eV off, against 1.03 eV for predicting no change, but among the metal oxides alone it was hardly better than predicting no change. Barriers for electrons failed the same check (1.6 eV off, no better than no change), and oxynitrides, the interface's own dipole and the other properties are unchecked.", "properties": {"barrier for holes": {"bar": "missed, with an error in a change of 0.63 eV, where 0.5 was allowed and predicting no change gives 1.03", "least_change_taken_as_resolved": "0.65 eV"}}, "failed": {"barrier for electrons": "an error in a change of 1.63 eV, against a bar of 0.50 and 1.60 for predicting no change"}}, "known_limit": "Against 12 measured cases on GaN and SiC, ten of this method's conduction edges were within about 0.8 eV, as often high as low. MgO's was about 3 eV too low, and that of an oxide of Al and Ti 1.5 eV too high. So a change in the barrier for electrons between insulators was no better than predicting none. Where our DFT code holds a lanthanide's 4f shell in the core, it uses pslibrary's PAW files with an added f projector. That projector was set by agreement with VASP, so a repeat in VASP isn't wholly independent.", "caveats": ["The learned potential treated Tm as Lu. DFT has Tm with its 4f shell in the core, so the edges leave out any 4f levels.", "By our own rule, a cell is partly crystallised if its cations' strongest Bragg peak is over half a perfect crystal's. Glassy ones have 0.15 to 0.4 of it, and some lie between.", "The hybrid's gaps of these glasses can miss those of real films by about 2 eV either way. Silica's is 9.9 eV against a measured 8.9 (Afanas'ev and Stesmans, 2000), and MgO's barriers on GaN are 2.3 eV for holes and 0.1 for electrons, against a measured 1.2 and 2.8 (Supardan and colleagues, 2019)."], "quench_ps": 13.8, "partly_crystallised": false, "density_g_cm3": 8.131, "optical_permittivity_zz": 3.735, "gap_ev": {"r2scan": 4.031, "hse06": 5.014, "dielectric_dependent_pbe0": 5.906, "dielectric_dependent_pbe0_with_vibrations": 5.733}, "cations": {"Tm": {"anions_around": 6.219, "median_bond_angstrom": 2.238}, "Y": {"anions_around": 6.125, "median_bond_angstrom": 2.291}}, "largest_force_left_ev_angstrom": 0.028, "structure_from_learned_potential": {"lattice_angstrom": [[11.316, 0.0, 0.0], [0.0, 11.316, 0.0], [0.0, 0.0, 11.316]], "sites_fractional": [["Y", 0.267, 0.4601, 0.3489], ["Y", 0.5632, 0.8041, 0.1601], ["O", 0.4585, 0.1307, 0.5211], ["Tm", 0.8029, 0.1148, 0.4743], ["Tm", 0.6692, 0.3586, 0.2413], ["O", 0.6589, 0.4782, 0.0924], ["Tm", 0.8097, 0.579, 0.1683], ["Tm", 0.6835, 0.5488, 0.9026], ["O", 0.4761, 0.8203, 0.335], ["O", 0.5031, 0.6105, 0.5912], ["Tm", 0.4684, 0.4887, 0.0676], ["O", 0.5478, 0.1714, 0.1343], ["Y", 0.5839, 0.7655, 0.7041], ["Tm", 0.0375, 0.7488, 0.0897], ["O", 0.6625, 0.2052, 0.3532], ["O", 0.2644, 0.1015, 0.2319], ["O", 0.2226, 0.8365, 0.6555], ["Y", 0.0292, 0.9905, 0.8675], ["O", 0.6721, 0.0551, 0.5866], ["O", 0.5098, 0.4858, 0.8853], ["Tm", 0.1619, 0.1761, 0.3685], ["Tm", 0.2375, 0.996, 0.0799], ["Y", 0.7207, 0.4547, 0.5924], ["O", 0.1132, 0.6247, 0.9588], ["O", 0.8456, 0.424, 0.264], ["O", 0.838, 0.2898, 0.5631], ["O", 0.6268, 0.454, 0.4094], ["O", 0.1688, 0.846, 0.1677], ["Tm", 0.2825, 0.1898, 0.5994], ["O", 0.7333, 0.9706, 0.3445], ["Tm", 0.0001, 0.2415, 0.136], ["O", 0.6045, 0.7187, 0.9802], ["Tm", 0.3368, 0.9501, 0.7475], ["O", 0.552, 0.3435, 0.624], ["Tm", 0.4164, 0.5006, 0.7228], ["Tm", 0.2357, 0.236, 0.8691], ["Tm", 0.1299, 0.446, 0.6466], ["Y", 0.1682, 0.4824, 0.083], ["O", 0.8473, 0.6383, 0.9892], ["Tm", 0.5597, 0.6369, 0.4121], ["O", 0.4925, 0.9078, 0.847], ["O", 0.8964, 0.1225, 0.8291], ["Tm", 0.7706, 0.8259, 0.951], ["Tm", 0.0458, 0.6603, 0.3923], ["Tm", 0.4016, 0.77, 0.9499], ["Tm", 0.3628, 0.2378, 0.1505], ["O", 0.1075, 0.4941, 0.4528], ["O", 0.0998, 0.126, 0.013], ["O", 0.9515, 0.0525, 0.5637], ["O", 0.2045, 0.0509, 0.4971], ["O", 0.3157, 0.3774, 0.0155], ["O", 0.9992, 0.4076, 0.049], ["O", 0.098, 0.2806, 0.5455], ["O", 0.6237, 0.1599, 0.868], ["O", 0.7164, 0.5992, 0.7218], ["O", 0.0601, 0.3488, 0.7992], ["O", 0.4007, 0.6572, 0.115], ["Tm", 0.8749, 0.7135, 0.6604], ["Tm", 0.5617, 0.1655, 0.6912], ["O", 0.3949, 0.6915, 0.7852], ["O", 0.759, 0.8225, 0.7723], ["Tm", 0.3319, 0.7216, 0.5557], ["O", 0.3152, 0.2989, 0.439], ["O", 0.1509, 0.1056, 0.7474], ["O", 0.2878, 0.3532, 0.7169], ["O", 0.8124, 0.2076, 0.1058], ["Y", 0.9478, 0.3788, 0.4239], ["Y", 0.5467, 0.9623, 0.4666], ["O", 0.4585, 0.3844, 0.2402], ["O", 0.6702, 0.947, 0.0716], ["O", 0.0116, 0.838, 0.7366], ["O", 0.1899, 0.7741, 0.4282], ["O", 0.2312, 0.8755, 0.9018], ["O", 0.165, 0.6037, 0.2339], ["O", 0.4155, 0.9089, 0.0877], ["O", 0.2474, 0.5873, 0.6562], ["O", 0.1759, 0.3333, 0.2221], ["O", 0.3453, 0.1325, 0.9909], ["Tm", 0.1533, 0.7156, 0.7836], ["Tm", 0.702, 0.0876, 0.1951], ["O", 0.9772, 0.2001, 0.3226], ["O", 0.7965, 0.4026, 0.8526], ["O", 0.8697, 0.551, 0.5062], ["O", 0.9442, 0.8813, 0.0039], ["Tm", 0.5063, 0.295, 0.4417], ["O", 0.9459, 0.7906, 0.4936], ["Tm", 0.7816, 0.23, 0.9197], ["Tm", 0.7983, 0.7997, 0.3767], ["Tm", 0.9619, 0.491, 0.8825], ["Tm", 0.5156, 0.0498, 0.9772], ["O", 0.3853, 0.1322, 0.7523], ["O", 0.6861, 0.6874, 0.264], ["O", 0.0111, 0.5905, 0.7269], ["O", 0.3723, 0.6132, 0.3897], ["Tm", 0.298, 0.7519, 0.2668], ["O", 0.6709, 0.7729, 0.51], ["O", 0.4508, 0.8725, 0.6037], ["Tm", 0.0842, 0.9159, 0.5556], ["Tm", 0.9843, 0.1995, 0.6782], ["O", 0.929, 0.7088, 0.2459]]}, "structure_after_r2scan": {"lattice_angstrom": [[11.311, 0.314, 0.156], [0.314, 11.192, -0.374], [0.156, -0.374, 11.441]], "sites_fractional": [["Y", 0.2746, 0.4595, 0.3472], ["Y", 0.5666, 0.7984, 0.1587], ["O", 0.4637, 0.1338, 0.5227], ["Tm", 0.8087, 0.1171, 0.4717], ["Tm", 0.6714, 0.3492, 0.2362], ["O", 0.6658, 0.4544, 0.0766], ["Tm", 0.8275, 0.5562, 0.1545], ["Tm", 0.6803, 0.547, 0.8977], ["O", 0.478, 0.8203, 0.3342], ["O", 0.5151, 0.6055, 0.5864], ["Tm", 0.4691, 0.4794, 0.0666], ["O", 0.5484, 0.1658, 0.1377], ["Y", 0.5831, 0.77, 0.7022], ["Tm", 0.0372, 0.7587, 0.0905], ["O", 0.6651, 0.2019, 0.3517], ["O", 0.274, 0.1018, 0.2325], ["O", 0.2187, 0.842, 0.6636], ["Y", 0.0245, 0.0006, 0.8776], ["O", 0.6773, 0.06, 0.5827], ["O", 0.4999, 0.5013, 0.8843], ["Tm", 0.1593, 0.1734, 0.3692], ["Tm", 0.2341, 0.9937, 0.0815], ["Y", 0.7083, 0.4655, 0.5865], ["O", 0.1132, 0.6219, 0.9605], ["O", 0.8508, 0.4086, 0.2629], ["O", 0.8355, 0.2988, 0.5621], ["O", 0.6247, 0.4472, 0.4047], ["O", 0.1672, 0.8496, 0.1744], ["Tm", 0.2853, 0.1809, 0.5926], ["O", 0.7376, 0.9595, 0.3411], ["Tm", 0.9846, 0.254, 0.1502], ["O", 0.6051, 0.7206, 0.9713], ["Tm", 0.3292, 0.9521, 0.7619], ["O", 0.5517, 0.35, 0.6257], ["Tm", 0.4194, 0.5022, 0.7158], ["Tm", 0.2472, 0.2433, 0.8608], ["Tm", 0.1377, 0.4461, 0.6438], ["Y", 0.1599, 0.4794, 0.0862], ["O", 0.8405, 0.6362, 0.9831], ["Tm", 0.5623, 0.6343, 0.4038], ["O", 0.4895, 0.9014, 0.8488], ["O", 0.895, 0.1385, 0.8394], ["Tm", 0.7729, 0.8202, 0.9431], ["Tm", 0.0557, 0.6626, 0.3869], ["Tm", 0.4102, 0.7582, 0.9482], ["Tm", 0.3598, 0.235, 0.1497], ["O", 0.1065, 0.4961, 0.4524], ["O", 0.0851, 0.1209, 0.0329], ["O", 0.952, 0.0633, 0.5704], ["O", 0.204, 0.0458, 0.4894], ["O", 0.315, 0.3744, 0.0151], ["O", 0.9801, 0.4278, 0.0598], ["O", 0.0945, 0.2805, 0.5486], ["O", 0.6158, 0.1644, 0.8728], ["O", 0.717, 0.6044, 0.7267], ["O", 0.0779, 0.3516, 0.8042], ["O", 0.4153, 0.6587, 0.1183], ["Tm", 0.877, 0.7166, 0.6569], ["Tm", 0.5613, 0.1716, 0.6945], ["O", 0.3877, 0.7003, 0.7735], ["O", 0.7527, 0.8319, 0.7668], ["Tm", 0.3355, 0.7242, 0.5594], ["O", 0.3141, 0.2968, 0.4367], ["O", 0.1513, 0.1025, 0.7525], ["O", 0.2965, 0.3542, 0.7122], ["O", 0.8018, 0.2088, 0.1143], ["Y", 0.9458, 0.3852, 0.43], ["Y", 0.5521, 0.9553, 0.4717], ["O", 0.4534, 0.3878, 0.236], ["O", 0.6676, 0.9386, 0.0696], ["O", 0.0059, 0.8394, 0.7404], ["O", 0.1904, 0.7774, 0.4333], ["O", 0.2201, 0.8737, 0.9098], ["O", 0.1819, 0.6026, 0.2353], ["O", 0.4169, 0.9043, 0.0848], ["O", 0.2519, 0.5864, 0.6463], ["O", 0.1678, 0.3363, 0.2223], ["O", 0.3407, 0.1246, 0.9873], ["Tm", 0.1526, 0.7199, 0.7856], ["Tm", 0.7064, 0.0766, 0.1965], ["O", 0.9734, 0.1944, 0.3271], ["O", 0.8069, 0.3984, 0.8442], ["O", 0.857, 0.5605, 0.5027], ["O", 0.9381, 0.885, 0.0038], ["Tm", 0.508, 0.2927, 0.4439], ["O", 0.945, 0.7946, 0.4934], ["Tm", 0.766, 0.2443, 0.9328], ["Tm", 0.799, 0.7847, 0.3758], ["Tm", 0.9644, 0.496, 0.8813], ["Tm", 0.5199, 0.0428, 0.9786], ["O", 0.3842, 0.1329, 0.7487], ["O", 0.6904, 0.6722, 0.2562], ["O", 0.0117, 0.5896, 0.7278], ["O", 0.3764, 0.615, 0.3885], ["Tm", 0.3025, 0.7567, 0.2701], ["O", 0.6646, 0.7745, 0.5061], ["O", 0.4472, 0.8792, 0.6072], ["Tm", 0.0847, 0.9193, 0.5603], ["Tm", 0.9784, 0.2121, 0.6884], ["O", 0.936, 0.6941, 0.2392]]}, "run_times": ["r²SCAN and HSE06 on the channel's crystal in our DFT code (4 atoms): 11 s on 16 vCPUs (Intel Xeon).", "melt, quench and vibrations of the glass with PET-MAD, 6 runs (100 atoms): 1,908 to 2,593 s each on 4 vCPUs (AMD EPYC).", "r²SCAN relaxation of the glass in our DFT code, 6 runs (100 atoms): 196 to 420 s each on 16 vCPUs (AMD EPYC).", "levels of the glass in our DFT code, once with HSE06 and twice with dielectric-dependent PBE0, 6 runs (100 atoms): 284 to 430 s each on 16 vCPUs (AMD EPYC, Intel Xeon).", "melt and quench of the insulator on the channel with PET-MAD, 10 runs (277 atoms): 688 to 2,051 s each on 16 vCPUs (AMD EPYC, Intel Xeon).", "r²SCAN relaxation of the stack in our DFT code, 10 runs (367 atoms): 406 to 1,724 s each on 16 vCPUs (AMD EPYC, Intel Xeon)."]}